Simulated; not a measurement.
{"material": "Ir(111) on B₂O₃(01−11) (trigonal boria structure)", "family": "metal films on oxides and halides", "design": {"metal": "Ir(111)", "substrate": "B2O3(01-11)"}, "interface": "Ir(111) on B₂O₃(01−11) (trigonal boria structure)", "metal_structure": "fcc", "model": "A clean film on a clean face, at 0 K. It is strained to a common cell with at least six of its atoms to a layer, and never to a smaller one or a multiple of that, even where the two lattices match, so it usually meets the face at many different sites. The work of adhesion is the work to part them, or twice the metal's surface energy if that is less. The contact angle follows from it by the Young–Dupré equation.", "method": "r²SCAN+rVV10 with PAW at 450 eV, in the DFT code. The learned potential PET-MAD searched for the face's reconstruction and the film's placing, and DFT relaxed the lowest that it found, with the ceramic's lower half held and the film's outer layers rigid. There is no dipole correction. Each material's crystal and surface energy, and an insulator's band edges, were calculated once beforehand, and aren't among this design's timed runs.", "check_against_measurements": {"summary": "The work of adhesion was compared with published wetting, mostly read at second hand (Harding 1970, Ogino 1973, Li 1992, Gladkikh 2015, and others). Nearly all is of liquid drops, whose works were divided by 0.78, the median ratio of the liquids' measured tensions to the calculated surface energies. On 46 pairs, changes were 0.73 J/m² off, against 0.84 for predicting none, but changes of substrate alone were no better than predicting none, and Fe, Co and Ni on silica came out about 1 J/m² too low. So the least change is supported only for a change of metal. A single contact angle, fitted to all pairs, does better, at 0.60. Pairs that reacted in the laboratory were left out, though some are allowed here, such as Ti on MgO. The angle was not scored, and the height and the barrier are unchecked. Three pairs that were found later, on Y₂O₃ and BaTiO₃, were missed by 0.4 to 0.6 J/m², and leave those figures nearly as they are. Only 16 of the listed crystals were compared, so the rest are unchecked, as are films of Sb, Bi and compounds.", "properties": {"work of adhesion": {"bar": "missed, with an error in a change of 0.73 J/m² where at most 0.45 was allowed, and 73% of signs right where 80% were needed", "least_change_taken_as_resolved": "0.8 J/m²"}}, "failed": {"a work of adhesion's change between two substrates": "an error in a change of 0.68 J/m², against a bar of 0.45 and 0.60 for predicting no change"}}, "work_of_adhesion_J_per_m2": 0.37, "work_to_part_J_per_m2": 0.37, "work_to_part_before_sides_relax_J_per_m2": 0.39, "work_to_part_by_PET_MAD_J_per_m2": 0.1, "given_back_as_sides_relax_J_per_m2": {"film": 0.0, "ceramic": 0.01}, "contact_angle_degrees": 151, "metal_surface_energy_J_per_m2": 2.91, "ceramic_surface_energy_mean_of_both_faces_J_per_m2": 0.57, "first_layer_above_highest_ceramic_atom_angstrom": 2.81, "first_layer_to_nearest_ceramic_atom": {"Ir–O": {"least_angstrom": 2.79, "mean_angstrom": 3.45, "film_atoms": 18, "film_atoms_near_the_least": 1, "near_means_within_angstrom": 0.35}, "Ir–B": {"least_angstrom": 3.28, "mean_angstrom": 3.84, "film_atoms": 18, "film_atoms_near_the_least": 5, "near_means_within_angstrom": 0.35}}, "in_the_top_angstrom_of_a_cell_of_the_bare_face": "4 O and 3 B", "area_angstrom2": 117.2, "film_principal_strains": [0.0482, -0.0244], "angle_as_laid_between_film_shortest_in_plane_bond_and_face_shortest_repeat_degrees": 10.3, "k_mesh": [3, 2, 1], "electron_barrier_with_HSE06_edges_eV": 4.1, "ceramic_HSE06_gap_on_its_mesh_eV": 8.53, "barrier_range_over_the_middle_atoms_eV": 0.32, "barrier_definition": "The bulk's HSE06 conduction edge, lined up on the electrostatic potential at the slab's middle atoms, less the slab's r²SCAN+rVV10 Fermi level. The range is the span of those atoms' line-ups. That span is between single sites of a thin, relaxed slab, and isn't the mean's error. In 173 test designs the innermost atoms alone moved the mean by at most about 0.25 eV.", "bulk_HSE06_and_r2SCAN_edges_seconds_on_16_CPUs": 144, "crystals": ["B₂O₃ is indexed in P3121, with a = 4.324 Å, c = 8.221 Å, as DFT relaxed it. It started from the Crystallography Open Database's entry 1510796, which PET-MAD relaxed first."], "structure_relaxed_by_PET_MAD": {"cell_angstrom": [[2.162, 9.034, 0.0], [-12.971, 0.0, 0.0], [0.0, 0.0, 29.729]], "elements": ["O", "O", "O", "B", "B", "B", "O", "O", "O", "O", "O", "O", "B", "B", "B", "O", "O", "O", "B", "B", "B", "O", "O", "O", "B", "B", "B", "O", "O", "O", "B", "B", "B", "O", "O", "O", "O", "O", "O", "B", "B", "B", "O", "O", "O", "O", "O", "O", "B", "B", "B", "O", "O", "O", "O", "O", "O", "B", "B", "B", "O", "O", "O", "B", "B", "B", "O", "O", "O", "B", "B", "B", "O", "O", "O", "B", "B", "B", "O", "O", "O", "O", "O", "O", "B", "B", "B", "O", "O", "O", "O", "O", "O", "B", "B", "B", "O", "O", "O", "O", "O", "O", "B", "B", "B", "O", "O", "O", "B", "B", "B", "O", "O", "O", "B", "B", "B", "O", "O", "O", "B", "B", "B", "O", "O", "O", "O", "O", "O", "B", "B", "B", "O", "O", "O", "Ir", "Ir", "Ir", "Ir", "Ir", "Ir", "Ir", "Ir", "Ir", "Ir", "Ir", "Ir", "Ir", "Ir", "Ir", "Ir", "Ir", "Ir", "Ir", "Ir", "Ir", "Ir", "Ir", "Ir", "Ir", "Ir", "Ir", "Ir", "Ir", "Ir", "Ir", "Ir", "Ir", "Ir", "Ir", "Ir", "Ir", "Ir", "Ir", "Ir", "Ir", "Ir", "Ir", "Ir", "Ir", "Ir", "Ir", "Ir", "Ir", "Ir", "Ir", "Ir", "Ir", "Ir", "Ir", "Ir", "Ir", "Ir", "Ir", "Ir", "Ir", "Ir", "Ir", "Ir", "Ir", "Ir", "Ir", "Ir", "Ir", "Ir", "Ir", "Ir"], "positions_angstrom": [[-6.876, 1.654, 5.5], [-2.552, 1.654, 5.5], [-11.2, 1.654, 5.5], [-6.295, 0.506, 5.929], [-1.971, 0.506, 5.929], [-10.619, 0.506, 5.929], [-9.105, 8.329, 5.776], [-4.781, 8.329, 5.776], [-0.458, 8.329, 5.776], [-8.33, 3.383, 6.043], [-4.006, 3.383, 6.043], [0.318, 3.383, 6.043], [-7.436, 2.461, 6.46], [-3.112, 2.461, 6.46], [-11.76, 2.461, 6.46], [-5.858, 4.724, 6.381], [-1.534, 4.724, 6.381], [-10.182, 4.724, 6.381], [-8.817, 4.572, 6.436], [-4.493, 4.572, 6.436], [-0.169, 4.572, 6.436], [-5.186, 0.568, 6.755], [-0.862, 0.568, 6.755], [-9.51, 0.568, 6.755], [-6.646, 5.764, 6.763], [-2.322, 5.764, 6.763], [-10.969, 5.764, 6.763], [-8.018, 5.652, 6.752], [-3.695, 5.652, 6.752], [0.629, 5.652, 6.752], [-9.37, 7.736, 6.985], [-5.046, 7.736, 6.985], [-0.722, 7.736, 6.985], [-6.144, 6.954, 7.182], [-1.82, 6.954, 7.182], [-10.468, 6.954, 7.182], [-7.13, 2.213, 7.79], [-2.806, 2.213, 7.79], [-11.453, 2.213, 7.79], [-5.494, 0.044, 7.98], [-1.17, 0.044, 7.98], [-9.818, 0.044, 7.98], [-8.699, 8.184, 8.108], [-4.375, 8.184, 8.108], [-0.051, 8.184, 8.108], [-8.79, 3.432, 8.932], [-4.467, 3.432, 8.932], [-0.143, 3.432, 8.932], [-7.719, 2.578, 8.971], [-3.395, 2.578, 8.971], [-12.043, 2.578, 8.971], [-4.79, 0.453, 9.068], [-0.466, 0.453, 9.068], [-9.113, 0.453, 9.068], [-6.159, 4.891, 9.532], [-1.835, 4.891, 9.532], [-10.483, 4.891, 9.532], [-9.447, 4.095, 9.93], [-5.123, 4.095, 9.93], [-0.8, 4.095, 9.93], [-8.012, 6.233, 9.938], [-3.688, 6.233, 9.938], [0.635, 6.233, 9.938], [-6.65, 6.078, 9.995], [-2.326, 6.078, 9.995], [-10.973, 6.078, 9.995], [-7.139, 2.162, 10.154], [-2.815, 2.162, 10.154], [-11.463, 2.162, 10.154], [-8.81, 7.299, 10.258], [-4.486, 7.296, 10.265], [-0.162, 7.298, 10.26], [-10.173, 7.144, 10.327], [-5.85, 7.139, 10.337], [-1.526, 7.143, 10.326], [-5.09, 0.191, 10.385], [-0.765, 0.192, 10.386], [-9.412, 0.195, 10.387], [-8.302, 8.456, 10.792], [-3.982, 8.456, 10.791], [0.343, 8.456, 10.79], [-9.106, 3.883, 11.243], [-4.787, 3.886, 11.246], [-0.459, 3.884, 11.243], [-7.688, 1.711, 11.334], [-3.367, 1.707, 11.326], [-12.018, 1.713, 11.328], [-8.748, 0.85, 11.387], [-4.426, 0.847, 11.384], [-0.1, 0.847, 11.385], [-6.512, 5.19, 12.259], [-2.178, 5.207, 12.237], [-10.824, 5.205, 12.237], [-5.474, 4.284, 12.338], [-1.146, 4.295, 12.33], [-9.796, 4.289, 12.33], [-7.094, 2.062, 12.535], [-2.77, 2.066, 12.515], [-11.426, 2.079, 12.519], [-8.281, 6.375, 13.246], [-3.954, 6.395, 13.208], [0.374, 6.4, 13.206], [-7.183, 5.588, 13.393], [-2.852, 5.615, 13.366], [-11.49, 5.628, 13.366], [-10.152, 7.67, 13.701], [-5.827, 7.662, 13.723], [-1.502, 7.665, 13.724], [-8.778, 7.558, 13.682], [-4.453, 7.557, 13.696], [-0.128, 7.564, 13.684], [-9.481, 3.737, 13.549], [-5.148, 3.729, 13.553], [-0.826, 3.748, 13.549], [-6.629, 8.747, 13.993], [-2.303, 8.748, 14.003], [2.021, 8.756, 13.981], [-7.991, 8.602, 14.057], [-3.666, 8.593, 14.096], [0.659, 8.606, 14.067], [-7.386, 1.809, 13.856], [-3.074, 1.826, 13.832], [-11.732, 1.841, 13.837], [-8.305, 0.928, 14.309], [-3.986, 0.937, 14.289], [-12.627, 0.937, 14.294], [-6.917, 4.943, 14.585], [-2.596, 4.978, 14.561], [-11.218, 5.005, 14.568], [-6.228, 3.76, 14.403], [-1.922, 3.784, 14.383], [-10.572, 3.798, 14.387], [-6.778, 2.587, 14.836], [-2.49, 2.62, 14.799], [-11.162, 2.646, 14.808], [-10.414, 5.415, 17.697], [-7.648, 4.919, 17.692], [-8.499, 7.42, 17.686], [-11.486, 0.899, 17.701], [-4.882, 4.41, 17.696], [-5.717, 6.923, 17.692], [-8.747, 0.392, 17.684], [-9.554, 2.909, 17.706], [-2.12, 3.912, 17.709], [-2.985, 6.415, 17.69], [-3.796, 8.928, 17.69], [-6.826, 2.397, 17.654], [0.611, 3.401, 17.7], [-0.194, 5.924, 17.7], [-1.048, 8.423, 17.684], [-4.048, 1.9, 17.695], [1.711, 7.922, 17.689], [-1.283, 1.397, 17.702], [-10.8, 3.895, 19.86], [-8.03, 3.394, 19.849], [-8.88, 5.902, 19.853], [-9.72, 8.414, 19.857], [-5.282, 2.889, 19.849], [-6.114, 5.403, 19.86], [-6.953, 7.912, 19.854], [-9.959, 1.385, 19.862], [-2.517, 2.389, 19.861], [-3.354, 4.9, 19.867], [-4.192, 7.411, 19.858], [-7.196, 0.888, 19.847], [0.251, 1.887, 19.862], [-0.586, 4.397, 19.858], [-1.432, 6.908, 19.856], [-4.433, 0.384, 19.856], [1.333, 6.408, 19.864], [0.488, 8.914, 19.86], [-11.193, 2.375, 22.016], [-8.43, 1.874, 22.016], [-9.271, 4.383, 22.016], [-10.112, 6.892, 22.016], [-5.668, 1.372, 22.016], [-6.508, 3.881, 22.016], [-7.349, 6.39, 22.016], [-8.19, 8.9, 22.016], [-2.905, 0.87, 22.016], [-3.746, 3.379, 22.016], [-4.587, 5.889, 22.016], [-5.428, 8.398, 22.016], [-0.143, 0.368, 22.016], [-0.984, 2.877, 22.016], [-1.824, 5.387, 22.016], [-2.665, 7.896, 22.016], [0.938, 4.885, 22.016], [0.097, 7.394, 22.016], [-10.472, 5.387, 24.229], [-7.71, 4.885, 24.229], [-8.55, 7.394, 24.229], [-11.553, 0.87, 24.229], [-4.947, 4.383, 24.229], [-5.788, 6.892, 24.229], [-8.79, 0.368, 24.229], [-9.631, 2.877, 24.229], [-2.185, 3.881, 24.229], [-3.025, 6.39, 24.229], [-3.866, 8.9, 24.229], [-6.869, 2.375, 24.229], [0.578, 3.379, 24.229], [-0.263, 5.889, 24.229], [-1.104, 8.398, 24.229], [-4.106, 1.874, 24.229], [1.659, 7.896, 24.229], [-1.344, 1.372, 24.229]]}, "structure_relaxed_by_DFT": {"cell_angstrom": [[2.162, 9.034, 0.0], [-12.971, 0.0, 0.0], [0.0, 0.0, 29.729]], "elements": ["O", "O", "O", "B", "B", "B", "O", "O", "O", "O", "O", "O", "B", "B", "B", "O", "O", "O", "B", "B", "B", "O", "O", "O", "B", "B", "B", "O", "O", "O", "B", "B", "B", "O", "O", "O", "O", "O", "O", "B", "B", "B", "O", "O", "O", "O", "O", "O", "B", "B", "B", "O", "O", "O", "O", "O", "O", "B", "B", "B", "O", "O", "O", "B", "B", "B", "O", "O", "O", "B", "B", "B", "O", "O", "O", "B", "B", "B", "O", "O", "O", "O", "O", "O", "B", "B", "B", "O", "O", "O", "O", "O", "O", "B", "B", "B", "O", "O", "O", "O", "O", "O", "B", "B", "B", "O", "O", "O", "B", "B", "B", "O", "O", "O", "B", "B", "B", "O", "O", "O", "B", "B", "B", "O", "O", "O", "O", "O", "O", "B", "B", "B", "O", "O", "O", "Ir", "Ir", "Ir", "Ir", "Ir", "Ir", "Ir", "Ir", "Ir", "Ir", "Ir", "Ir", "Ir", "Ir", "Ir", "Ir", "Ir", "Ir", "Ir", "Ir", "Ir", "Ir", "Ir", "Ir", "Ir", "Ir", "Ir", "Ir", "Ir", "Ir", "Ir", "Ir", "Ir", "Ir", "Ir", "Ir", "Ir", "Ir", "Ir", "Ir", "Ir", "Ir", "Ir", "Ir", "Ir", "Ir", "Ir", "Ir", "Ir", "Ir", "Ir", "Ir", "Ir", "Ir", "Ir", "Ir", "Ir", "Ir", "Ir", "Ir", "Ir", "Ir", "Ir", "Ir", "Ir", "Ir", "Ir", "Ir", "Ir", "Ir", "Ir", "Ir"], "positions_angstrom": [[-6.876, 1.654, 5.5], [-2.552, 1.654, 5.5], [-11.2, 1.654, 5.5], [-6.295, 0.506, 5.929], [-1.971, 0.506, 5.929], [-10.619, 0.506, 5.929], [-9.105, 8.329, 5.776], [-4.781, 8.329, 5.776], [-0.458, 8.329, 5.776], [-8.33, 3.383, 6.043], [-4.006, 3.383, 6.043], [0.318, 3.383, 6.043], [-7.436, 2.461, 6.46], [-3.112, 2.461, 6.46], [-11.76, 2.461, 6.46], [-5.858, 4.724, 6.381], [-1.534, 4.724, 6.381], [-10.182, 4.724, 6.381], [-8.817, 4.572, 6.436], [-4.493, 4.572, 6.436], [-0.169, 4.572, 6.436], [-5.186, 0.568, 6.755], [-0.862, 0.568, 6.755], [-9.51, 0.568, 6.755], [-6.646, 5.764, 6.763], [-2.322, 5.764, 6.763], [-10.969, 5.764, 6.763], [-8.018, 5.652, 6.752], [-3.695, 5.652, 6.752], [0.629, 5.652, 6.752], [-9.37, 7.736, 6.985], [-5.046, 7.736, 6.985], [-0.722, 7.736, 6.985], [-6.144, 6.954, 7.182], [-1.82, 6.954, 7.182], [-10.468, 6.954, 7.182], [-7.13, 2.213, 7.79], [-2.806, 2.213, 7.79], [-11.453, 2.213, 7.79], [-5.494, 0.044, 7.98], [-1.17, 0.044, 7.98], [-9.818, 0.044, 7.98], [-8.699, 8.184, 8.108], [-4.375, 8.184, 8.108], [-0.051, 8.184, 8.108], [-8.79, 3.432, 8.932], [-4.467, 3.432, 8.932], [-0.143, 3.432, 8.932], [-7.719, 2.578, 8.971], [-3.395, 2.578, 8.971], [-12.043, 2.578, 8.971], [-4.79, 0.453, 9.068], [-0.466, 0.453, 9.068], [-9.113, 0.453, 9.068], [-6.159, 4.891, 9.532], [-1.835, 4.891, 9.532], [-10.483, 4.891, 9.532], [-9.447, 4.095, 9.93], [-5.123, 4.095, 9.93], [-0.8, 4.095, 9.93], [-8.012, 6.233, 9.938], [-3.688, 6.233, 9.938], [0.635, 6.233, 9.938], [-6.65, 6.078, 9.995], [-2.326, 6.078, 9.995], [-10.973, 6.078, 9.995], [-7.139, 2.162, 10.154], [-2.815, 2.162, 10.154], [-11.463, 2.162, 10.154], [-8.81, 7.298, 10.273], [-4.486, 7.296, 10.277], [-0.162, 7.298, 10.272], [-10.175, 7.148, 10.319], [-5.851, 7.145, 10.326], [-1.528, 7.149, 10.317], [-5.092, 0.2, 10.393], [-0.768, 0.201, 10.393], [-9.414, 0.201, 10.394], [-8.305, 8.46, 10.79], [-3.984, 8.461, 10.789], [0.341, 8.461, 10.788], [-9.108, 3.875, 11.239], [-4.789, 3.88, 11.242], [-0.451, 3.88, 11.236], [-7.694, 1.731, 11.342], [-3.37, 1.726, 11.336], [-12.019, 1.73, 11.337], [-8.75, 0.86, 11.387], [-4.43, 0.861, 11.385], [-0.104, 0.861, 11.386], [-6.514, 5.197, 12.235], [-2.174, 5.21, 12.201], [-10.825, 5.209, 12.213], [-5.476, 4.294, 12.34], [-1.136, 4.308, 12.327], [-9.795, 4.298, 12.332], [-7.104, 2.097, 12.529], [-2.771, 2.096, 12.509], [-11.426, 2.106, 12.512], [-8.289, 6.398, 13.201], [-3.955, 6.42, 13.145], [0.372, 6.427, 13.157], [-7.191, 5.613, 13.37], [-2.855, 5.639, 13.327], [-11.49, 5.66, 13.343], [-10.165, 7.701, 13.634], [-5.838, 7.684, 13.658], [-1.513, 7.702, 13.638], [-8.792, 7.581, 13.637], [-4.464, 7.583, 13.63], [-0.139, 7.598, 13.618], [-9.478, 3.766, 13.554], [-5.151, 3.754, 13.558], [-0.817, 3.779, 13.548], [-6.639, 8.766, 13.959], [-2.314, 8.782, 13.948], [2.011, 8.788, 13.939], [-8.003, 8.624, 14.013], [-3.679, 8.626, 14.021], [0.646, 8.644, 13.999], [-7.398, 1.834, 13.857], [-3.079, 1.856, 13.836], [-11.742, 1.875, 13.838], [-8.314, 0.944, 14.287], [-3.995, 0.963, 14.27], [-12.634, 0.962, 14.273], [-6.93, 4.979, 14.56], [-2.6, 5.021, 14.522], [-11.216, 5.059, 14.546], [-6.234, 3.795, 14.412], [-1.919, 3.826, 14.381], [-10.572, 3.845, 14.395], [-6.799, 2.617, 14.827], [-2.499, 2.661, 14.785], [-11.19, 2.697, 14.792], [-10.412, 5.42, 17.628], [-7.648, 4.93, 17.63], [-8.486, 7.428, 17.628], [-11.482, 0.903, 17.642], [-4.87, 4.418, 17.637], [-5.711, 6.931, 17.629], [-8.747, 0.396, 17.63], [-9.549, 2.91, 17.643], [-2.103, 3.923, 17.656], [-2.983, 6.419, 17.633], [-3.783, 8.932, 17.634], [-6.813, 2.406, 17.604], [0.617, 3.407, 17.636], [-0.186, 5.925, 17.635], [-1.036, 8.429, 17.63], [-4.048, 1.904, 17.637], [1.721, 7.928, 17.635], [-1.277, 1.397, 17.642], [-10.803, 3.897, 19.796], [-8.031, 3.397, 19.79], [-8.885, 5.902, 19.792], [-9.726, 8.412, 19.797], [-5.285, 2.891, 19.786], [-6.123, 5.402, 19.796], [-6.96, 7.909, 19.793], [-9.963, 1.386, 19.799], [-2.519, 2.388, 19.802], [-3.353, 4.901, 19.808], [-4.199, 7.41, 19.796], [-7.199, 0.888, 19.785], [0.248, 1.886, 19.799], [-0.592, 4.399, 19.796], [-1.441, 6.905, 19.795], [-4.436, 0.382, 19.794], [1.329, 6.405, 19.801], [0.484, 8.914, 19.796], [-11.194, 2.372, 21.955], [-8.432, 1.87, 21.955], [-9.272, 4.379, 21.955], [-10.113, 6.889, 21.955], [-5.669, 1.368, 21.955], [-6.51, 3.878, 21.955], [-7.35, 6.387, 21.955], [-8.191, 8.896, 21.955], [-2.907, 0.866, 21.955], [-3.747, 3.376, 21.955], [-4.588, 5.885, 21.955], [-5.429, 8.395, 21.955], [-0.144, 0.364, 21.955], [-0.985, 2.874, 21.955], [-1.826, 5.383, 21.955], [-2.666, 7.893, 21.955], [0.937, 4.881, 21.955], [0.096, 7.391, 21.955], [-10.473, 5.383, 24.168], [-7.711, 4.881, 24.168], [-8.552, 7.391, 24.168], [-11.554, 0.866, 24.168], [-4.948, 4.38, 24.168], [-5.789, 6.889, 24.168], [-8.792, 0.364, 24.168], [-9.633, 2.874, 24.168], [-2.186, 3.878, 24.168], [-3.027, 6.387, 24.168], [-3.867, 8.896, 24.168], [-6.87, 2.372, 24.168], [0.576, 3.376, 24.168], [-0.264, 5.885, 24.168], [-1.105, 8.395, 24.168], [-4.108, 1.87, 24.168], [1.658, 7.893, 24.168], [-1.345, 1.368, 24.168]]}, "run_times": ["search of a film's placings with PET-MAD (207 atoms): 153 s on 16 vCPUs (AMD EPYC).", "r²SCAN+rVV10 relaxation of a slab, 5 runs (72 to 207 atoms): 49 to 577 s each on 16 vCPUs (AMD EPYC, Intel Xeon).", "r²SCAN+rVV10 levels of a slab (207 atoms): 114 s on 16 vCPUs (AMD EPYC)."]}